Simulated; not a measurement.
{"formula": "La2YbPdPt2Sn3", "space_group": "Amm2", "property": "orbital make-up of the electronic states", "method": {"name": "r²SCAN, with Löwdin's projections of the states", "program": "our DFT code", "known_error": "In our tests on 61 crystals, our DFT code and VASP agreed within 0.05 eV on a centre and 1 point on a share nine times in ten, but another choice of orbitals often changes a share by 10 to 60% of itself, and typically moves a centre by 0.1 eV, or by 0.3 for an early metal's d and 0.7 for a metal's p."}, "notes": ["Our DFT code projects the states on free atoms' orbitals, made orthogonal by Löwdin's method, and our own script averages over energy, so counts and shares are approximate.", "A shell's centre is the mean energy of the middle 80% of its filled states, over all its element's atoms, and its marks are the means around their 10% and 90% points. Its count includes its share of the bonds, so a formally empty shell has one too.", "Energies are from the Fermi level, and states are counted down to −12 eV, or −17 for La 5d, Yb 5d, Sn 5s and Sn 5p. A shell may have gaps between its marks, so its centre is a mean and needn't be a level. Weight in a distant band can pull a mark far out, and the centre too.", "Densities of states are of both spins, and are converged to about 5%, except beside narrow peaks and in dips. Those at the Fermi level are averaged over about 0.1 eV, so beside a steep edge they take in its tail.", "The rest of the states lies in shells that aren't named, such as most elements' outer s, or in no orbital, as between the atoms. Most metals' empty p shells aren't projected on, so their neighbours' counts and shares take in part of that weight.", "The d shells of La and Yb are wide enough to take in part of the neighbours' states, so their weight in the filled states and at the Fermi level can be too high.", "The f shell of La is empty in the free atom, so its count is mixed in from other states, and its weight in the filled states and at the Fermi level depends much on the projection.", "These states are calculated without spin–orbit coupling, which would split Pt 5d, Sn 5p and Yb 4f.", "The remaining notes are on the crystal's structure and ground state.", "r²SCAN binds trivalent Yb too weakly, by about 0.6 eV for each Yb atom beyond its usual error, and divalent YbCl₂ by 0.4, in our tests against measurement. It also puts Yb's filled 4f levels too high, which narrows the gap of a compound of divalent Yb or closes it."], "caution": "The crystal's structure or ground state is in some doubt; see the notes after the results.", "structure": {"cell": {"a": 4.17, "b": 13.179, "c": 7.594}, "sites": [["La", "4d", 0, 0.2085, 0], ["Yb", "2a", 0, 0, 0.3783], ["Pd", "2a", 0, 0, 0.7876], ["Pt", "4e", 0.5, 0.1647, 0.2901], ["Sn", "2b", 0.5, 0, 0.0456], ["Sn", "4e", 0.5, 0.1215, 0.6612]], "relaxed_in": "r²SCAN", "starting_structure": "a calculated one from the Open Quantum Materials Database"}, "values": {"filled_shells": {"La 5d": {"electrons_per_atom": 2.2, "centre_eV": -2.68, "lower_mark_eV": -6.2, "upper_mark_eV": -0.4}, "La 4f": {"electrons_per_atom": 0.2, "centre_eV": -2.06, "lower_mark_eV": -4.1, "upper_mark_eV": -0.3}, "Yb 5d": {"electrons_per_atom": 1.9, "centre_eV": -3.44, "lower_mark_eV": -8.0, "upper_mark_eV": -0.5}, "Yb 4f": {"electrons_per_atom": 13.7, "centre_eV": -0.6, "lower_mark_eV": -0.9, "upper_mark_eV": -0.3}, "Pd 4d": {"electrons_per_atom": 9.2, "centre_eV": -3.58, "lower_mark_eV": -4.7, "upper_mark_eV": -2.4}, "Pt 5d": {"electrons_per_atom": 9.0, "centre_eV": -3.38, "lower_mark_eV": -4.2, "upper_mark_eV": -2.2}, "Sn 5s": {"electrons_per_atom": 1.3, "centre_eV": -7.57, "lower_mark_eV": -9.3, "upper_mark_eV": -2.7}, "Sn 5p": {"electrons_per_atom": 2.7, "centre_eV": -2.77, "lower_mark_eV": -5.5, "upper_mark_eV": -0.5}}, "states_at_the_fermi_level_per_eV_per_atom": 0.69, "mean_states_per_eV_per_atom_in_ranges_from_the_fermi_level": {"−1.5 to 0 eV": 1.53, "−0.3 to 0 eV": 0.85, "0 to 0.3 eV": 0.4, "0 to 1.5 eV": 0.48}, "shares_at_the_fermi_level_percent": {"Yb 4f": 57, "Sn 5p": 12, "La 5d": 11, "Pt 5d": 5, "Yb 5d": 4, "Pd 4d": 2, "La 4f": 1, "Sn 5s": 1, "the rest": 5}, "states_at_the_fermi_level_per_eV_per_atom_of_its_element": {"La 5d": 0.35, "La 4f": 0.044, "Yb 5d": 0.23, "Yb 4f": 3.56, "Pd 4d": 0.14, "Pt 5d": 0.16, "Sn 5s": 0.029, "Sn 5p": 0.25}}, "ground_state": {"method": "r²SCAN", "program": "our DFT code", "energy_above_hull_meV_per_atom": 5, "magnetic_order": "antiferromagnetic", "kind_of_order_is_decided_in_this_method": false}, "notes_on_the_results": {"notes": ["Within 1.5 eV of the Fermi level the density of states, per eV and atom and averaged over about 0.1 eV, is highest (4.33) at −0.65 eV. It stays above half of that from −0.78 to −0.53 eV. Within 1.5 eV of the Fermi level it is lowest (0.32) at +0.25 eV.", "The remaining notes are on the crystal's structure and ground state.", "The magnetic order is undecided, since the lowest states are too close to rank with confidence. DFT often gives a metal weak moments that the real one lacks, so this one's may not be real.", "Spin–orbit coupling takes the ground state's density of states at the Fermi level from 0.69 to 0.90 per eV per atom. So large a change may come from a sharp peak, and is then unreliable.", "Spin–orbit coupling takes the ground state's largest spin moment from 0.29 to 0.20 μB."]}, "run_times": {"this_property": ["Our DFT code, r²SCAN single point with density of states, with its SCF unconverged (18 atoms, 6×6×6 k-mesh, 10×10×10 k-mesh for the density of states, spin-polarised): 6.0 min on 16 vCPUs (AMD EPYC).", "Our DFT code, r²SCAN single point with density of states (18 atoms, 6×6×6 k-mesh, 10×10×10 k-mesh for the density of states, spin-polarised): 12 min on 32 vCPUs (AMD EPYC).", "Together these used 8.2 vCPU-hours."]}}